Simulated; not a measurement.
{"step": "Ni(Me-amd)* → Ni(CH3NC(CH3)NCH2)* + H*", "abbreviations": {"Me-amd": "N,N'-dimethylacetamidinate, C4H9N2"}, "face": "NiAl(100)", "about": "Part of a network of reactions for the thermal atomic layer deposition of NiAl on itself. The slab was cut from the crystal at rev-vdW-DF2's lattice (a = 2.881 Å), and is 8.6 Å thick, with its lowest 57% of atoms held and Al outermost. In rev-vdW-DF2 its surface energy is 26% above that of the lowest face that was tried, (110), at chemical potentials midway between those of the film's equilibria with its two neighbouring solids. In rev-vdW-DF2's tests of this slab with Cl, CO and an adatom, a finer k-mesh than the energies' moved an energy of adsorption by up to 0.02 eV (1.4%), a wider cell (where the site was the same) by 0.007 eV (0.4%), and more held layers by 0.03 eV (1.9%), where the percentages are of those energies' mean size.", "method": "Plane-wave PAW DFT in our DFT code. rev-vdW-DF2 made the structures and vibrations, from starts that learned potentials proposed, and r²SCAN+rVV10, optB88-vdW and RPBE are single points on those structures. optB88-vdW is close kin to rev-vdW-DF2, so their agreement shows little, and RPBE has no dispersion, so it binds large fragments too weakly. A star marks what is adsorbed. Each fragment is alone in its cell on a clean face, where a film that grows is crowded and rough. Energies are electronic, with no zero-point energy unless they say so. The slab is Al48Ni36, with its lowest 48 atoms held, in a cell of 1.00 nm² by 25 Å, with a dipole correction. Its k-mesh is 2×2 shifted for structures and 3×3 shifted for energies, which are extrapolated from a Gaussian smearing of 0.2 eV. Each energy had a search for lower electronic states. rev-vdW-DF2's also tested for a magnet, and the other methods have spin only where it found one. Wavenumbers are with the slab held still, so by the reduced mass the stretch of a bond to one of its atoms is too low, by up to about half where that atom is much the lighter. Reactants and products are each at their lowest found, and apart, from runs that aren't among those timed here. Atoms count as bonded within 1.22 times the sum of their covalent radii plus 0.1 Å, and hollows of different stacking aren't told apart.", "search": "The learned potential PET-MAD began 18 scans and 40 guesses with the bonds half made, and refined the lowest, which it also tried at 24 other places. Another learned potential climbed from 32 copies of the lowest tops. DFT tried 1 of the lowest paths, and a lower one may exist. Moves between sites and conformers are taken to be faster than the step. One calculator jumped between all these structures, which is the likely cause of any warning on its trajectory's energy.", "known_errors": ["Against 15 barriers of small molecules on Ru, Rh, Ir and NiAl, derived from measurements (three are those of functionals that match molecular beams, one of them RPBE), the mean absolute error was 0.41 eV (46% of the mean size) in rev-vdW-DF2, 0.50 (55%) in r²SCAN+rVV10, 0.35 (39%) in optB88-vdW and 0.16 (18%) in RPBE. On average rev-vdW-DF2 put the 7 from the gas 0.56 eV (77%) too low, the 5 splittings on the surface 0.29 eV (31%) too low and the 3 recombinations 0.28 eV (22%) too high. In rev-vdW-DF2, 29 differences between them of over 0.2 eV (0.87 on average) were 58% off, and 86% had the right sign. So rev-vdW-DF2 missed our pass mark (0.2 eV and 25%, with differences under 50% off and 85% right in sign). RPBE met it. Trends between faces are barely tested. No measured case had a halogen, a precursor or a large ligand, or was on Mo or a silicide.", "In all 26 whole reactions that were checked against tabulated enthalpies (of metal halides, carbonyls and RuO₄), all four methods put the way from the gaseous precursor to the film too far uphill, by a mean 1.6 to 1.9 eV a molecule (47% to 57% of the mean size). Their spread doesn't show this error, and how it's shared among the steps is unknown.", "A random 162 steps were searched again on PET-MAD alone, about three times as hard and from another seed. In rev-vdW-DF2 its top was over 0.1 eV lower (about 14% of a typical barrier) in 24, and that much higher in 11. Only 10 of the lower ones were converged saddles that lead to the products, and those were at most 0.5 eV lower.", "As a test of the program alone, VASP made r²SCAN+rVV10 single points on the same structures for 1099 steps of smaller fragments without spin. Its barriers differed from our DFT code's by a mean 0.004 eV (0.6% of their mean size), and by at most 0.03."], "outcome": "The top is a saddle that was converged on DFT's forces, with a negative curvature along its mode. DFT relaxations from its two sides gave the structures before and after it. Those could stop at 0.05 eV/Å, so either may be a shelf and no true minimum.", "top_above_the_reactants_eV": {"rev-vdW-DF2": 0.59, "r²SCAN+rVV10": 0.5, "optB88-vdW": 0.67, "RPBE": 0.66, "range": "0.17 eV, 28% of their mean size (0.17 eV without RPBE)"}, "reaction_energy_eV": {"rev-vdW-DF2": -0.15, "r²SCAN+rVV10": -0.19, "optB88-vdW": -0.19, "RPBE": -0.29, "range": "0.14 eV, 68% of their mean size (0.04 eV without RPBE)", "signs": "agree"}, "rates": {"about": "By transition-state theory, at kT/h over the highest in free energy of the top and the two sides, with no tunnelling, diffusion or count of equivalent paths. Where two fragments meet, a constant is per site, and is to be multiplied by both coverages. The adsorbate's atoms vibrate harmonically on a rigid slab, with imaginary modes and those under 50 cm⁻¹ raised to that, which understates the entropy of what is loosely bound.", "°C": [200, 300, 400], "forward": {"rev-vdW-DF2_zero_point_change_to_the_top_eV": -0.14, "rev-vdW-DF2_prefactor_over_the_top_at_300_°C_per_s": "6.1e+12", "log10_rate_constant_per_s": {"rev-vdW-DF2": [7.9, 8.8, 9.5], "r²SCAN+rVV10": [9.0, 9.7, 10.2], "optB88-vdW": [7.2, 8.2, 8.9], "RPBE": [7.2, 8.3, 9.0], "range": [1.8, 1.5, 1.3], "range_without_RPBE": [1.8, 1.5, 1.3]}}, "backward": {"rev-vdW-DF2_zero_point_change_to_the_top_eV": -0.02, "rev-vdW-DF2_prefactor_over_the_top_at_300_°C_per_s": "1.0e+12", "log10_rate_constant_per_s": {"rev-vdW-DF2": [4.3, 5.7, 6.6], "r²SCAN+rVV10": [5.0, 6.2, 7.1], "optB88-vdW": [3.1, 4.7, 5.8], "RPBE": [2.2, 3.9, 5.1], "range": [2.8, 2.3, 2.0], "range_without_RPBE": [1.9, 1.5, 1.3]}}}, "in_rev-vdW-DF2": {"apart": {"Ni(Me-amd)*": "Ni to 4 Al and 1 Ni; N to 1 Al; C to 1 Al; N to 2 Al", "Ni(CH3NC(CH3)NCH2)*": "Ni to 4 Al and 1 Ni; C to 1 Al; N to 1 Al (×2)", "H*": "H to 1 Al"}, "along_the_path": {"before": {"eV_against_the_top_on_the_structures_mesh": -0.59, "parting_C2–H5_Å": 1.1, "bonded": "Ni to 4 Al and 1 Ni; N to 1 Al; C to 1 Al; N to 2 Al"}, "top": {"eV_against_the_top_on_the_structures_mesh": 0.0, "parting_C2–H5_Å": 1.61, "bonded": "Ni to 4 Al and 1 Ni; N to 1 Al; C to 1 Al; N to 2 Al"}, "after": {"eV_against_the_top_on_the_structures_mesh": -0.58, "parting_C2–H5_Å": 2.92, "bonded": "Ni to 4 Al and 1 Ni; H to 1 Al; N to 1 Al; C to 1 Al; N to 2 Al"}}, "at_the_top": {"bonds_to_the_slab_Å": {"Ni1–Al(s)": [2.35, 2.42, 2.43, 2.45], "Ni1–Ni(s)": [2.58], "N6–Al(s)": [1.91], "C7–Al(s)": [2.15], "N12–Al(s)": [1.95, 2.1]}, "own_bonds_Å": {"Ni1–C2": 2.01, "Ni1–H5": 1.53, "Ni1–N6": 2.08, "C2–N6": 1.4, "N6–C7": 1.51, "C7–C8": 1.52, "C7–N12": 1.51, "N12–C13": 1.48}, "bader_charge_e": -3.29, "bader_charges_e": {"Ni1": -1.1, "C2": 0.3, "N6": -1.29, "C7": -0.01, "C8": 0.02, "N12": -1.46, "C13": 0.29}, "work_function_eV": {"clean": 4.22, "with_it": 3.58}, "d_band_centre_of_the_bonded_atoms_when_clean_eV": -1.98, "largest_move_of_a_slab_atom_Å": 0.23, "wavenumbers_cm-1": "739i 120 133 143 162 173 195 229 236 263 264 282 332 341 355 411 498 512 559 685 732 760 903 994 1025 1056 1064 1099 1110 1141 1164 1184 1350 1387 1421 1426 1432 1443 1451 1836 2907 2913 2969 2972 2978 2981 2999 3052", "structure_Å": "Ni1 0.00 0.00 1.24; C2 -1.23 -0.34 2.80; H3 -1.29 0.27 3.71; H4 -1.25 -1.42 3.01; H5 0.37 -0.18 2.71; N6 -2.02 0.08 1.72; C7 -2.84 1.35 1.73; C8 -3.64 1.46 3.03; H9 -4.30 2.34 2.99; H10 -4.28 0.57 3.13; H11 -3.03 1.54 3.94; N12 -1.97 2.55 1.47; C13 -1.42 3.22 2.67; H14 -0.82 2.53 3.29; H15 -0.76 4.04 2.35; H16 -2.22 3.65 3.30; Ni(s) 0.04 0.02 -1.34; Al(s) -1.99 -0.55 -0.08; Al(s) 0.50 -2.04 0.01; Al(s) 2.04 0.37 0.13; Al(s) -0.49 2.05 0.05; Al(s) -4.19 1.16 0.07; Al(s) -2.71 3.57 -0.02"}}, "run_times": ["a search for a fragment's poses with the learned potential PET-MAD (100 atoms): 918 s on 16 vCPUs (Intel Xeon).", "a search for a step's saddles with the learned potential PET-MAD (100 atoms): 2,636 s on 16 vCPUs (Intel Xeon).", "rev-vdW-DF2 search for a saddle and its ends in our DFT code, with the learned potential PET-MAD choosing the steps (100 atoms): 324 s on 16 vCPUs (AMD EPYC).", "rev-vdW-DF2 relaxation of a slab in our DFT code (84 atoms): 53 s on 16 vCPUs (Intel Xeon).", "rev-vdW-DF2 single point on a slab in our DFT code, with a search for lower electronic states, 3 runs (84 to 100 atoms): 25 to 516 s each on 16 vCPUs (AMD EPYC, Intel Xeon).", "r²SCAN+rVV10 single point on a slab in our DFT code, with a search for lower electronic states, 2 runs (84 to 100 atoms): 164 to 214 s each on 16 vCPUs (AMD EPYC, Intel Xeon).", "optB88-vdW single point on a slab in our DFT code, with a search for lower electronic states, 2 runs (84 to 100 atoms): 37 to 65 s each on 16 vCPUs (AMD EPYC).", "RPBE single point on a slab in our DFT code, with a search for lower electronic states, 2 runs (84 to 100 atoms): 58 to 66 s each on 16 vCPUs (AMD EPYC, Intel Xeon).", "searches for saddles and their ends with a learned potential, and not DFT (100 atoms): 18 s on one shared H100.", "rev-vdW-DF2 force constants of an adsorbate by finite differences in our DFT code, 3 runs (100 atoms): 360 to 561 s each on 16 vCPUs (AMD EPYC, Intel Xeon)."]}